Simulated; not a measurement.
{"formula": "C15H13ClN2O2S", "space_group": "P-1", "property": "point defect", "of": {"defect": "S vacancy"}, "method": {"name": "r²SCAN+rVV10 supercell at one k-point, searched from several starting structures in PBEsol, corrected for its size, and set against HSE06's band edges", "program": "VASP 6.6.1, with our DFT code for the band edges and the permittivity, and pydefect 0.10.1 for the correction", "known_error": "Seven anion vacancies' levels were 0.6 eV from measured ones on average; formation energies were 0.5 eV off for Schottky and Frenkel pairs, nearly all in halides, and a like calculation of neutral oxygen vacancies was 0.8 eV off."}, "notes": ["Charges from +2 to −2 were calculated, in a supercell of 136 atoms whose images lie 11.3 Å apart. There, at one mean-value k-point, away from Γ, VASP relaxed seven defect structures with PBEsol, and then, with r²SCAN+rVV10, the best at each charge that the defect held. A relaxation stops, often at its first step in the second functional, once it is predicted to gain under 4 meV more in the first or 8 meV in the second, and that gain is counted. One that runs out of steps may have up to 50 meV left. The size correction (after Kumagai and Oba) uses a static permittivity of 2.9 to 4.2 by axis.", "The remaining notes are on the crystal's structure and ground state.", "In a crystal of molecules, the gap in r²SCAN+rVV10 was typically 35 to 45% narrower than by G₀W₀ in our tests."], "caution": "Some of these results are doubtful; see the notes after them.", "values": {"host_band_gap_eV": 3.06, "stable_charges": [0], "transition_levels": [], "formation_energy_with_fermi_level_at_valence_band_top_eV": {"+1": 2.12, "0": 1.76}, "formation_energy_with_fermi_level_in_mid_gap_eV": 1.76, "growth_for_these_energies": {"chemical_potentials_from_elements_at_0_K_eV": {"S": -0.09}, "in_equilibrium_with": ["the phases into which the crystal would decompose, in its place", "elemental C", "solid CH₄ from the Materials Project", "solid (NH₄)₂S₅ from the Materials Project", "solid (NH₄)₂S from OQMD"]}}, "structure": {"cell": {"a": 6.081, "b": 9.97, "c": 11.435, "alpha": 93.91, "beta": 93.88, "gamma": 93.91}, "sites": [["C", "2i", 0.0003, 0.3663, 0.3024], ["C", "2i", 0.001, 0.6531, 0.095], ["C", "2i", 0.0222, 0.7863, 0.2815], ["C", "2i", 0.0585, 0.8861, 0.8179], ["C", "2i", 0.0874, 0.3122, 0.7986], ["C", "2i", 0.1236, 0.2, 0.1644], ["C", "2i", 0.1565, 0.3284, 0.2242], ["C", "2i", 0.1807, 0.7197, 0.6788], ["C", "2i", 0.2041, 0.7128, 0.0706], ["C", "2i", 0.2104, 0.8461, 0.7394], ["C", "2i", 0.2246, 0.8461, 0.2544], ["C", "2i", 0.2447, 0.9888, 0.4296], ["C", "2i", 0.318, 0.8081, 0.1502], ["C", "2i", 0.3467, 0.4242, 0.205], ["C", "2i", 0.3877, 0.405, 0.6821], ["H", "2i", 0.0198, 0.4657, 0.3484], ["H", "2i", 0.0503, 0.1862, 0.6378], ["H", "2i", 0.0921, 0.419, 0.9679], ["H", "2i", 0.0786, 0.9844, 0.8653], ["H", "2i", 0.0845, 0.0281, 0.4081], ["H", "2i", 0.2246, 0.9068, 0.4879], ["H", "2i", 0.2762, 0.6839, -0.0108], ["H", "2i", 0.2967, 0.6883, 0.6161], ["H", "2i", 0.3515, 0.9145, 0.7258], ["H", "2i", 0.3561, 0.0698, 0.4729], ["H", "2i", 0.3705, 0.4806, 0.3828], ["H", "2i", 0.3649, 0.4378, 0.8533], ["H", "2i", 0.4776, 0.8549, 0.1334], ["O", "2i", 0.3418, 0.9443, 0.3256], ["O", "2i", 0.4256, 0.4325, 0.1096], ["N", "2i", 0.2894, 0.3823, 0.7807], ["N", "2i", 0.4265, 0.5045, 0.304], ["S", "2i", 0.3069, 0.341, 0.5452], ["Cl", "2i", 0.3107, 0.1398, 0.0699]], "relaxed_in": "r²SCAN+rVV10", "starting_structure": "a measured one from the Crystallography Open Database"}, "ground_state": {"method": "r²SCAN+rVV10", "program": "our DFT code", "energy_above_hull_meV_per_atom": 250, "magnetic_order": "none"}, "notes_on_the_results": {"notes": ["Aligned by the mean electrostatic potential, HSE06's valence-band top lies 0.37 eV below r²SCAN+rVV10's, and its conduction-band bottom 0.35 eV above r²SCAN+rVV10's, whose gap is 2.35 eV with the supercell's settings. Unless it is said below, a deep level stays put while those edges move, so its depth changes by that edge's shift.", "The defect is neutral at every Fermi level, with no level in the gap. No positive state was found to be stable in the gap (though the crossing (+1/0) lies only 0.36 eV inside the valence band).", "At a charge of 0, its nearest C (at first 1.68 Å away) moves by under 0.05 Å on average.", "By these energies the crystal can't form from Cl₂, H₂, N₂ and O₂ at 1000 K and 1 bar (−1.20 eV for Cl, −0.71 eV for H, −1.03 eV for N and −1.10 eV for O), so, of the growths that its competing phases allow, the one that needs the least of those gases is taken, whether or not it is the best. These energies put the crystal 250 meV per atom above its competing phases of other formulas, so it is taken as level with them, which narrows the chemical potentials' range or fixes them.", "No growth is in equilibrium with so unstable a crystal. Its own atoms' chemical potentials are on average 0.25 eV higher than those that are used, and one element's may be many times that, which would shift the formation energies, but not the levels.", "At a charge of +1, where it isn't stable, the last carriers may be the band's own, which only so small a cell holds near the defect. HSE06 often makes so wide a gap too narrow, by a few tenths of an eV or, in the widest, by over 2 eV, so levels may lie further from one edge or both than is given, and one just inside the true gap may be missed. The edges' error also passes into the formation energies of charged states, and of those with a shallow or localised carrier."]}, "run_times": {"this_property": ["Our DFT code, r²SCAN single point, 2 runs (68 atoms): 10 s (16 k-points) and 32 s (60 k-points) on 16 vCPUs (Intel Xeon).", "Our DFT code, r²SCAN single point with band energies, 3 runs (68 atoms): from 11 s (32 k-points, bands at 4 k-points) to 22 s (16 k-points, bands at 86 k-points) on 16 vCPUs (AMD EPYC), summing to 47 s.", "Our DFT code, HSE06 single point with band energies (68 atoms, 16 k-points, bands at 1 k-point): 6.8 min on 32 vCPUs (Intel Xeon).", "Our DFT code, r²SCAN DFPT Γ-point phonons, permittivity and Born charges with their ground state (68 atoms, 24 k-points, further k-points of its own for the field's response): 5.5 min on 16 vCPUs (Intel Xeon).", "pydefect, finite-size charge corrections, 7 runs: 2 to 3 s each on 4 vCPUs, summing to 19 s.", "Its runs, timed or not, include those on the perfect crystal, and any on an element, but not those behind its hull of competing phases."]}}